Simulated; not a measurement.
{"formula": "YSc6Se8", "space_group": "Fm-3m", "property": "relaxed structure and formation energy", "method": {"name": "r²SCAN", "program": "dft", "known_error": "On compounds other than oxides and halides in our tests, it missed measured formation enthalpies by 0.06 eV per atom and volumes by 1.6% on average. Its competing phases and elements may have used any of our builds. Put on one zero, their energies agreed within 0.13 meV per atom in nine of ten, but about one magnetic run in fifty ended in another state."}, "notes": ["A learned potential took the relaxation's first steps, and DFT finished it. No distortion of lower symmetry was looked for, except any that an order of spins or orbitals brings, so the crystal may be unstable against one.", "The hull is built from a list of measured and predicted phases of these elements, in the same method. Most of those were relaxed by a learned potential and then loosely by DFT, which in a few left the potential's cell as it was.", "In our tests the cohesive energies of 22 transition metals missed by 0.4 eV per atom on average, and a compound carries its elements' errors in proportion.", "The states at the Fermi level are averaged over about 0.1 eV.", "A label such as Se1 counts that element's sites, in the structure's order.", "The formation energy is relative to hcp Y (ferromagnetic in r²SCAN, unlike the real metal; the moments lower that metal by about 40 meV per Y atom), hcp Sc (ferromagnetic in r²SCAN, unlike the real metal; the moments lower that metal by about 40 meV per Sc atom) and trigonal Se.", "Our list of phases has no other structure of this formula, so none was compared."], "structure": {"cell": {"a": 10.938}, "sites": [["Y", "4a", 0, 0, 0], ["Sc", "24d", 0, 0.25, 0.25], ["Se", "8c", 0.25, 0.25, 0.25], ["Se", "24e", 0.259, 0, 0]], "relaxed_in": "r²SCAN", "before_relaxation": {"source": "a calculated one from the Alexandria database", "space_group": "Fm-3m", "cell": {"a": 10.96}, "sites": [["Y", "4a", 0, 0, 0], ["Sc", "24d", 0, 0.25, 0.25], ["Se", "8c", 0.25, 0.25, 0.25], ["Se", "24e", 0.2607, 0, 0]]}}, "values": {"formation_energy_eV_per_atom": -1.919, "energy_above_hull_meV_per_atom": 24, "cohesive_energy_eV_per_atom": 5.15, "band_gap_eV": 0.0, "states_at_fermi_level_per_eV_per_atom": 0.45, "unenhanced_sommerfeld_coefficient_mJ_per_K2_per_mol_of_atoms": 1.06, "density_g_per_cm3": 5.03, "volume_Å3_per_atom": 21.81, "magnetic_order": "none", "dimensions_of_bonding": 3, "is_polar": false, "nearest_neighbours_Å": {"Sc–Se": 2.73, "Y–Se": 2.83}, "neighbours": {"Y": "6 Se at 2.83 Å [YSe₆ octahedron]", "Sc": "6 Se (2 at 2.73 and 4 at 2.74 Å) [ScSe₆ octahedron, angles 86 to 94°]", "Se1": "6 Sc at 2.73 Å", "Se2": "4 Sc at 2.74 Å and 1 Y at 2.83 Å"}, "shortest_distances_of_other_pairs_Å": {"Y–Sc": 3.87, "Sc–Sc": 3.87}, "lowest_mixture_of_other_formulas": [{"formula": "Sc5Se6", "space_group": "C2/m", "share_of_atoms": 0.587, "formation_energy_eV_per_atom": -1.941, "structure_is_from": "Alexandria"}, {"formula": "ScSe", "space_group": "P6_3/mmc", "share_of_atoms": 0.267, "formation_energy_eV_per_atom": -1.836, "structure_is_by_analogy": true}, {"formula": "Y5Se6", "space_group": "C2/m", "share_of_atoms": 0.147, "formation_energy_eV_per_atom": -2.145, "structure_is_from": "Alexandria"}], "energy_above_that_mixture_meV_per_atom": 24}, "notes_on_the_results": {"notes": ["Through its 6 Se, Y shares edges with 12 Sc. Through its 6 Se, Sc shares edges with 2 Y and 8 Sc, and corners with 6 Sc (Sc–Se–Sc 176 to 180°).", "The ScSe in the mixture lies 33 meV per atom below a measured form, which is in space group Fm-3m (COD 1537916).", "The relaxed crystal is itself among the listed phases, one from Alexandria.", "No lower state came from starting with parallel or opposed spins."]}, "run_times": {"relaxation_and_ground_state": ["The learned potential PET-MAD, first guess at the structure, which DFT may not use (15 atoms): 10 s on 4 vCPUs (Intel Xeon).", "r²SCAN single point, 9 runs: from 5 s (15 atoms, 128 k-points, light settings) to 61 s (30 atoms, 64 k-points, spin-polarised, light settings) on 4 vCPUs, summing to 2.8 min.", "r²SCAN single point, 3 runs: from 6 s (15 atoms, 7×7×7 k-mesh) to 39 s (30 atoms, 64 k-points, spin-polarised, light settings) on 16 vCPUs (AMD EPYC), summing to 79 s.", "r²SCAN relaxation (15 atoms, 5×5×5 k-mesh, 5 steps): 11 s on 4 vCPUs (AMD EPYC 9R45).", "r²SCAN single point with band energies (15 atoms, 5×5×5 k-mesh, bands at 47 k-points): 13 s on 4 vCPUs (Intel Xeon 6975P-C).", "Together these used 35 vCPU-minutes."]}}